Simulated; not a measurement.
{"formula": "Ga7AlAs8", "space_group": "F-43m", "property": "point defect", "of": {"defect": "As on Ga's site", "site": ["Ga", "4a", 0, 0, 0]}, "method": {"name": "r²SCAN supercell at one k-point, searched from several starting structures in PBEsol, corrected for its size, and set against HSE06's band edges, with the energies of the states that are stable or nearly so from a larger supercell of 128 atoms", "program": "VASP 6.6.1, with our DFT code for the band edges and the permittivity, and pydefect 0.10.1 for the correction", "known_error": "This sort of defect wasn't checked systematically, but donors' levels deeper than 0.1 eV were 0.4 eV from measured ones on average, and anion vacancies' 0.6 eV; formation energies were 0.5 eV off for Schottky and Frenkel pairs, nearly all in halides, and a like calculation of neutral oxygen vacancies was 0.8 eV off; those tests had no larger supercell."}, "notes": ["Only the nearest neighbours are listed, so longer bonds may be left out. An element's sites are numbered in the order in which the structure lists them."], "caution": "Some of these results are doubtful; see the notes after them.", "structure": {"cell": {"a": 11.337}, "sites": [["Ga", "4a", 0, 0, 0], ["Ga", "24g", 0.0002, 0.25, 0.25], ["Al", "4b", 0.5, 0.5, 0.5], ["As", "16e", 0.3751, 0.3751, 0.3751], ["As", "16e", 0.875, 0.875, 0.875]], "relaxed_in": "r²SCAN", "starting_structure": "an ordered model of a disordered alloy, made by putting other elements into a structure from the Materials Project or the Crystallography Open Database and relaxing it with the learned potential PET-OMat"}, "values": {"host_band_gap_eV": 1.46, "stable_charges": [2, 1, 0], "further_charges_may_be_stable": true, "transition_levels": [{"charges": "+2/+1", "above_valence_band_eV": 0.35, "below_conduction_band_eV": 1.11}, {"charges": "+1/0", "above_valence_band_eV": 0.8, "below_conduction_band_eV": 0.66}], "formation_energy_with_fermi_level_at_valence_band_top_eV": {"+2": 0.38, "+1": 0.74, "0": 1.54}, "formation_energy_with_fermi_level_in_mid_gap_eV": 1.47, "growth_for_these_energies": {"favours_the_defect": "most", "chemical_potentials_from_elements_at_0_K_eV": {"As": 0.0, "Ga": -0.91}, "in_equilibrium_with": ["elemental As", "solid AlAs from the Materials Project"]}, "opposite_growth": {"chemical_potentials_from_elements_at_0_K_eV": {"As": -0.91, "Ga": 0.0}, "in_equilibrium_with": ["elemental Ga", "solid AlAs from the Materials Project"], "adds_to_formation_energy_eV": 1.81}, "unpaired_electrons": {"+2": 0, "+1": 1, "0": 0}, "capture_of_a_carrier": {"charge_before": 0, "captures": "hole", "zero_phonon_line_eV": 0.8, "relaxation_energy_eV": 0.14, "mean_phonon_energy_meV": 22, "huang_rhys_factor": 6.2, "classical_barrier_to_nonradiative_capture_eV": 0.79, "emission_peak_if_radiative_eV": 0.66, "emission_width_at_300_K_eV": 0.21}}, "ground_state": {"method": "r²SCAN", "program": "our DFT code", "energy_above_hull_meV_per_atom": 1, "magnetic_order": "none"}, "notes_on_the_results": {"notes": ["Charges from +2 to 0 were calculated, in a supercell of 64 atoms whose images lie 11.3 Å apart. There, at one mean-value k-point, away from Γ, VASP relaxed 19 defect structures with PBEsol, and then, with r²SCAN, the best at each charge that the defect held. A relaxation stops, often at its first step in the second functional, once it is predicted to gain under 4 meV more in the first or 8 meV in the second, and that gain is counted. One that runs out of steps may have up to 50 meV left. The size correction (after Kumagai and Oba) uses a static permittivity of 13.1. Each of two sites of Ga had its own search through the charges. The numbers here are for the site Ga1, on which the defect costs least in r²SCAN, to within 0.05 eV, at a charge of 0.", "Aligned by the mean electrostatic potential, HSE06's valence-band top lies 0.17 eV below r²SCAN's, and its conduction-band bottom 0.23 eV above r²SCAN's, whose gap is 1.06 eV with the supercell's settings. Unless it is said below, a deep level stays put while those edges move, so its depth changes by that edge's shift.", "With r²SCAN, VASP also relaxed the states that are stable or nearly so in a larger supercell, of 128 atoms whose images lie 16.0 Å apart, and corrected them likewise. That changed their energies by +0.02 eV at +2, +0.03 eV at +1 and +0.11 eV at 0. The results include those changes, while the structures, the relaxation that follows a capture and any other state's energy are the first cell's. Counting from the valence-band top, the first cell alone gave (+2/+1) at 0.35 eV; (+1/0) at 0.72 eV.", "At a charge of +2, it has 4 As at 2.49 Å, where Ga had 4 As at 2.45 Å. At a charge of +1, with one unpaired electron and 64% of the atoms' spin on four As, it has 4 As at 2.53 Å, where Ga had 4 As at 2.45 Å. At a charge of 0, it has 4 As at 2.55 to 2.59 Å, where Ga had 4 As at 2.45 Å.", "These energies put the crystal 1 meV per atom above its competing phases of other formulas, which is within the functional's error, so it is taken as level with them, which narrows the chemical potentials' range or fixes them.", "At a charge of 0 the defect can capture a hole from the valence-band top, which frees 0.80 eV. The atoms then move, by 2.5 amu^½ Å in mass-weighted distance, and give 0.14 eV to phonons, so the emission peaks at 0.66 eV. By the forces that set off that motion, the phonons' mean energy is 22 meV, and so the Huang–Rhys factor is 6.2. That makes the band 0.13 eV wide at half its height in the cold, and 0.21 eV at 300 K. The two states' parabolas cross 0.79 eV up, which is the classical barrier to capture without light. Any error in HSE06's gap passes into these energies. Stiff modes rule the phonons' mean energy, so the Huang–Rhys factor is a lower bound. In our tests in GaN, this method's emission peaks were 0.15 to 0.9 eV too low.", "No run was made at a negative charge, since the search stops where PBEsol shows no level of the defect's own for more electrons, so such a state isn't ruled out.", "The levels on the other site are only for information, and are from r²SCAN's energies in the first supercell, counted from HSE06's valence-band top. On Ga2 it costs 0.01 eV less in mid-gap, and has (+2/+1) at 0.32 eV; (+1/0) at 0.70 eV.", "The remaining notes are on the crystal's structure and ground state.", "At its size, the gap in r²SCAN is typically 20 to 40% too narrow, by our tests, and can be under half the real one."]}, "run_times": {"this_property": ["Our DFT code, r²SCAN single point (16 atoms, 3×3×3 k-mesh): 10 s on 4 vCPUs (AMD EPYC).", "Our DFT code, HSE06 single point (16 atoms, 4×4×4 k-mesh): 46 s on 16 vCPUs (AMD EPYC).", "Our DFT code, r²SCAN single point with band energies (16 atoms, 4×4×4 k-mesh, bands at 4 k-points): 15 s on 4 vCPUs (AMD EPYC).", "Our DFT code, r²SCAN DFPT Γ-point phonons, permittivity and Born charges with their ground state (16 atoms, 4×4×4 k-mesh, 7×7×7 k-mesh for the density and further k-points of its own for the field's response): 89 s on 16 vCPUs (AMD EPYC).", "pydefect, finite-size charge corrections, 15 runs: 1 to 4 s each on 4 vCPUs, summing to 36 s.", "Its runs, timed or not, include those on the perfect crystal, and any on an element, but not those behind its hull of competing phases."]}}